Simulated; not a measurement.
{"formula": "La2Pt2Te", "space_group": "I4/mmm", "property": "electric field gradients and quadrupole couplings", "method": {"name": "r²SCAN+rVV10", "program": "dft", "known_error": "These runs use's own PAW data, which differ from the ground state's."}, "notes": ["The gradients are for atoms at rest. Vzz is the tensor's principal value of largest size. A coupling is the size of eQVzz/h, for the isotope's tabulated quadrupole moment Q (Stone, IAEA, INDC(NDS)-0833, 2021).", "Spin–orbit coupling is left out, which can move the gradients at and beside Pt and Te. In our tests it moved some heavy elements' by next to nothing, and Bi's in Bi₂Se₃ by over half.", "We haven't compared a gradient at Pt with measurement, so the known error doesn't cover it."], "caution": "Some of these results are doubtful; see the notes after them.", "values": {"sites": {"La": {"Vzz_1e21_V_per_m2": -7.14, "asymmetry": 0.0, "isotope": "139La", "quadrupole_coupling_size_MHz": 35.6, "highest_NQR_line_MHz": 7.62}, "Pt": {"Vzz_1e21_V_per_m2": 54.8, "asymmetry": 0.0, "Vzz_axis": "along c"}, "Te": {"Vzz_1e21_V_per_m2": 3.94, "asymmetry": 0.0}}}, "structure": {"cell": {"a": 4.018, "c": 16.318}, "sites": [["La", "4e", 0, 0, 0.3788], ["Pt", "4d", 0, 0.5, 0.25], ["Te", "2a", 0, 0, 0]], "relaxed_in": "r²SCAN+rVV10", "starting_structure": "a calculated one from the Alexandria database"}, "ground_state": {"method": "r²SCAN+rVV10", "program": "dft", "energy_above_hull_meV_per_atom": 116, "magnetic_order": "none"}, "notes_on_the_results": {"notes": ["By Löwdin's projections in the DFT code, Pt's d orbitals hold 8.91 electrons, and dxy + dx²−y² − (dxz + dyz)/2 − dz² is +0.02, with z along the axis of Vzz. These counts move charge from anions to cations, so they compare only between sites with like neighbours, and to about 0.03 electron. A positive imbalance makes Vzz more positive, but uneven p orbitals, which aren't counted, often outweigh it.", "The gradient at Pt is what is left of large parts that cancel.", "At La and Te, a coarser mesh of k-points may change the gradient by up to a quarter, or by 0.04 × 10²¹ V/m² where it is small."]}, "run_times": {"this_property": ["r²SCAN+rVV10 single point with electric field gradients (5 atoms, 3,087 k-points): 82 s on 4 vCPUs (Intel Xeon).", "r²SCAN+rVV10 single point with electric field gradients on a coarser k-mesh as a check (5 atoms, 1,600 k-points): 19 s on 4 vCPUs (Intel Xeon).", "r²SCAN+rVV10 single point (5 atoms, 675 k-points): 27 s on 4 vCPUs (Intel Xeon).", "Together these used 8.5 vCPU-minutes."]}}